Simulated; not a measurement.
{"material": "Ge/Al₀.₁₈₇₅Ga₀.₈₁₂₅P₀.₅Sb₀.₅ on Ge(110)", "family": "junctions between semiconductors of different families", "design": {"substrate": "Ge", "face": "110", "first": "Ge", "second": "Al0.1875Ga0.8125P0.5Sb0.5"}, "junction": "Ge/Al₀.₁₈₇₅Ga₀.₈₁₂₅P₀.₅Sb₀.₅ on Ge(110)", "substrate": "Ge", "face": "110", "method": "VASP. Each layer is strained to the substrate's lattice and relaxed in r²SCAN+rVV10. Its band edges are HSE06's, plus the shift that spin–orbit coupling gives the valence edge in r²SCAN. A superlattice of the two, relaxed in r²SCAN, lines them up. An alloy's conduction edge is the centre of its lowest unfolded valley. Its valence edge comes from the centre of its cell's three top levels, split again by the standard three-band formula, with its parents' calculated splitting under this strain and the cell's own strength of spin–orbit coupling.", "check_against_measurements": {"summary": "Against 14 measured junctions between families, the barrier for holes missed by 0.38 eV on average and by up to 0.75. Ten have germanium or its tin alloy as one side, six of them from one laboratory, and all ten steps came out too large in size. Only two join a III–V to a II–VI, and both came out about 0.2 eV too small. The other two, with silicon and copper chloride, came out 0.6 eV too small, and silicon-rich layers were left out of these rules after that was seen. Ten were measured on (001), where the offset depends on the interface's make-up, and all were calculated on (110). Barriers for electrons missed by 0.34 on average, their changes were no better than predicting none, and the gaps weren't scored.", "properties": {"barrier for holes": {"bar": "missed, with values 0.38 eV off on average against a bar of 0.34, though its error in a change is 0.17 where predicting no change has 0.49", "least_change_taken_as_resolved": "0.65 eV"}}, "failed": {"barrier for electrons": "an error in a change of 0.34 eV, against a bar of 0.17 and 0.33 for predicting no change"}}, "limits": "The atoms are at rest and the interfaces abrupt. Each layer is taken as coherent and uniform, whether or not it could be grown so. This method's gaps are mostly too small, by up to about 0.3 eV in cubic III–V compounds, 0.5 in cubic II–VI ones and 0.9 in ZnO, so it can close a narrow gap that is really open. Real interfaces between families mix and dope each other, which is left out. Against the centre of the top levels in cells of 256 atoms, in r²SCAN without spin–orbit coupling, an alloy's valence edge was mostly within 0.04 eV, but up to 0.12 too low in alloys of very unlike anions, whose highest, partly localised level lay up to 0.18 above it. The small cell also mixes the valleys, so the conduction edge can lie 0.3 eV above the cell's lowest level, and is then uncertain by about 0.1.", "definition": "A barrier is the step in energy that a carrier meets in passing from the first layer into the second, as the mean of the superlattice's two interfaces. For electrons it is the second layer's conduction edge less the first's, and for holes the first layer's valence edge less the second's.", "barriers_eV": {"HSE06": {"electrons": 0.015, "holes": 0.329}, "HSE06 with spin–orbit coupling": {"electrons": 0.015, "holes": 0.318}}, "alignment_as_calculated": "of type I, with both carriers in the first layer, though its smaller barrier is near enough to zero for the method's error to change the type", "first_layer": {"material": "Ge", "cell": "four atoms", "unstrained_a_by_Vegards_law_A": 5.65, "mean_strain_in_plane_percent": 0.0, "strain_along_growth_axis_percent": -0.0, "mean_tensile_stress_in_plane_GPa": -0.1, "mean_bond_lengths_A": {"Ge–Ge": 2.447}, "band_gap_eV": {"HSE06": 0.812, "HSE06 with spin–orbit coupling": 0.716}, "HSE06_valleys_above_conduction_edge_eV": {"L": [-0.0, -0.0, 0.0, 0.0], "Γ": [0.09], "Δ": [0.24, 0.24, 0.24], "X": [0.44, 0.44, 0.44]}, "r2SCAN_splitting_of_top_two_valence_bands_eV": 0.0, "structure_before_relaxing": {"cell_A": [[3.995, 0.0, 0.0], [0.0, 5.65, 0.0], [0.0, 0.0, 3.995]], "symbols": ["Ge", "Ge", "Ge", "Ge"], "positions_A": [[0.0, 0.0, 0.999], [0.0, 1.412, 2.996], [1.998, 2.825, 2.996], [1.998, 4.238, 0.999]]}, "structure_after_relaxing": {"cell_A": [[3.995, 0.0, 0.0], [0.0, 5.65, 0.0], [0.0, 0.0, 3.995]], "symbols": ["Ge", "Ge", "Ge", "Ge"], "positions_A": [[0.0, 0.0, 0.999], [0.0, 1.412, 2.996], [1.998, 2.825, 2.996], [1.998, 4.238, 0.999]]}}, "second_layer": {"material": "Al0.1875Ga0.8125P0.5Sb0.5", "cell": "one special quasirandom structure of 32 atoms", "unstrained_a_by_Vegards_law_A": 5.78, "mean_strain_in_plane_percent": -2.25, "strain_along_growth_axis_percent": 1.26, "mean_tensile_stress_in_plane_GPa": -3.3, "mean_bond_lengths_A": {"Al–P": 2.367, "Al–Sb": 2.611, "Ga–P": 2.372, "Ga–Sb": 2.589}, "band_gap_eV": {"HSE06": 1.156, "HSE06 with spin–orbit coupling": 1.05}, "HSE06_valleys_above_conduction_edge_eV": {"X": [0.46, 0.44, 0.0], "Δ": [0.4, 0.39, 0.03], "L": [0.61, 0.62, 0.22, 0.27], "Γ": [0.55]}, "splitting_of_top_two_valence_bands_from_its_parents_under_this_strain_eV": 0.15, "small_cells_own_highest_level_above_the_valence_edge_eV": 0.086, "structure_before_relaxing": {"cell_A": [[7.99, 0.0, 0.0], [0.0, 11.3, 0.0], [0.0, 0.0, 8.286]], "symbols": ["Al", "P", "Ga", "Sb", "Ga", "P", "Ga", "Sb", "Al", "P", "Al", "Sb", "Ga", "Sb", "Ga", "P", "Ga", "P", "Ga", "Sb", "Ga", "Sb", "Ga", "P", "Ga", "Sb", "Ga", "P", "Ga", "Sb", "Ga", "P"], "positions_A": [[0.0, 0.0, 1.036], [0.0, 1.412, 3.107], [1.998, 2.825, 3.107], [1.998, 4.238, 1.036], [0.0, 0.0, 5.179], [0.0, 1.412, 7.251], [1.998, 2.825, 7.251], [1.998, 4.238, 5.179], [0.0, 5.65, 1.036], [0.0, 7.062, 3.107], [1.998, 8.475, 3.107], [1.998, 9.888, 1.036], [0.0, 5.65, 5.179], [0.0, 7.062, 7.251], [1.998, 8.475, 7.251], [1.998, 9.888, 5.179], [3.995, 0.0, 1.036], [3.995, 1.412, 3.107], [5.993, 2.825, 3.107], [5.993, 4.238, 1.036], [3.995, 0.0, 5.179], [3.995, 1.412, 7.251], [5.993, 2.825, 7.251], [5.993, 4.238, 5.179], [3.995, 5.65, 1.036], [3.995, 7.062, 3.107], [5.993, 8.475, 3.107], [5.993, 9.888, 1.036], [3.995, 5.65, 5.179], [3.995, 7.062, 7.251], [5.993, 8.475, 7.251], [5.993, 9.888, 5.179]]}, "structure_after_relaxing": {"cell_A": [[7.99, 0.0, 0.0], [0.0, 11.3, 0.0], [0.0, 0.0, 8.277]], "symbols": ["Al", "P", "Ga", "Sb", "Ga", "P", "Ga", "Sb", "Al", "P", "Al", "Sb", "Ga", "Sb", "Ga", "P", "Ga", "P", "Ga", "Sb", "Ga", "Sb", "Ga", "P", "Ga", "Sb", "Ga", "P", "Ga", "Sb", "Ga", "P"], "positions_A": [[-0.138, 0.149, 1.034], [-0.043, 1.31, 3.14], [2.002, 2.527, 3.121], [1.927, 4.138, 1.095], [-0.029, 0.017, 5.157], [-0.074, 1.309, 7.192], [1.81, 2.681, 7.243], [1.971, 4.148, 5.133], [-0.009, 5.855, 1.243], [-0.067, 7.156, 3.194], [1.835, 8.511, 3.275], [1.978, 9.923, 1.047], [-0.141, 5.661, 5.022], [-0.038, 7.109, 7.204], [1.998, 8.649, 7.033], [1.951, 9.984, 5.109], [4.16, 0.012, 1.2], [4.05, 1.315, 3.16], [6.005, 2.682, 3.23], [6.047, 4.152, 1.058], [4.007, -0.102, 5.043], [4.028, 1.343, 7.221], [6.145, 2.836, 7.07], [6.074, 4.13, 5.104], [3.985, 5.66, 1.019], [4.024, 7.101, 3.154], [6.104, 8.647, 3.121], [6.054, 9.953, 1.086], [4.188, 5.488, 5.165], [4.049, 7.117, 7.173], [6.007, 8.785, 7.246], [6.022, 9.952, 5.139]]}}, "superlattice_before_relaxing": {"cell_A": [[7.99, 0.0, 0.0], [0.0, 11.3, 0.0], [0.0, 0.0, 32.534]], "symbols": ["Ge", "Ge", "Ge", "Ge", "Ge", "Ge", "Ge", "Ge", "Ge", "Ge", "Ge", "Ge", "Ge", "Ge", "Ge", "Ge", "Ge", "Ge", "Ge", "Ge", "Ge", "Ge", "Ge", "Ge", "Ge", "Ge", "Ge", "Ge", "Ge", "Ge", "Ge", "Ge", "Ge", "Ge", "Ge", "Ge", "Ge", "Ge", "Ge", "Ge", "Ge", "Ge", "Ge", "Ge", "Ge", "Ge", "Ge", "Ge", "Ge", "Ge", "Ge", "Ge", "Ge", "Ge", "Ge", "Ge", "Ge", "Ge", "Ge", "Ge", "Ge", "Ge", "Ge", "Ge", "Al", "P", "Ga", "Sb", "Ga", "P", "Ga", "Sb", "Al", "P", "Al", "Sb", "Ga", "Sb", "Ga", "P", "Ga", "P", "Ga", "Sb", "Ga", "Sb", "Ga", "P", "Ga", "Sb", "Ga", "P", "Ga", "Sb", "Ga", "P", "Al", "P", "Ga", "Sb", "Ga", "P", "Ga", "Sb", "Al", "P", "Al", "Sb", "Ga", "Sb", "Ga", "P", "Ga", "P", "Ga", "Sb", "Ga", "Sb", "Ga", "P", "Ga", "Sb", "Ga", "P", "Ga", "Sb", "Ga", "P"], "positions_A": [[7.99, 0.0, 0.999], [7.99, 1.412, 2.996], [1.998, 2.825, 2.996], [1.998, 4.238, 0.999], [7.99, 0.0, 4.994], [7.99, 1.412, 6.992], [1.998, 2.825, 6.992], [1.998, 4.238, 4.994], [7.99, 0.0, 8.989], [7.99, 1.412, 10.987], [1.998, 2.825, 10.987], [1.998, 4.238, 8.989], [7.99, 0.0, 12.984], [7.99, 1.412, 14.982], [1.998, 2.825, 14.982], [1.998, 4.238, 12.984], [7.99, 5.65, 0.999], [7.99, 7.062, 2.996], [1.998, 8.475, 2.996], [1.998, 9.888, 0.999], [7.99, 5.65, 4.994], [7.99, 7.062, 6.992], [1.998, 8.475, 6.992], [1.998, 9.888, 4.994], [7.99, 5.65, 8.989], [7.99, 7.062, 10.987], [1.998, 8.475, 10.987], [1.998, 9.888, 8.989], [7.99, 5.65, 12.984], [7.99, 7.062, 14.982], [1.998, 8.475, 14.982], [1.998, 9.888, 12.984], [3.995, 0.0, 0.999], [3.995, 1.412, 2.996], [5.993, 2.825, 2.996], [5.993, 4.238, 0.999], [3.995, 0.0, 4.994], [3.995, 1.412, 6.992], [5.993, 2.825, 6.992], [5.993, 4.238, 4.994], [3.995, 0.0, 8.989], [3.995, 1.412, 10.987], [5.993, 2.825, 10.987], [5.993, 4.238, 8.989], [3.995, 0.0, 12.984], [3.995, 1.412, 14.982], [5.993, 2.825, 14.982], [5.993, 4.238, 12.984], [3.995, 5.65, 0.999], [3.995, 7.062, 2.996], [5.993, 8.475, 2.996], [5.993, 9.888, 0.999], [3.995, 5.65, 4.994], [3.995, 7.062, 6.992], [5.993, 8.475, 6.992], [5.993, 9.888, 4.994], [3.995, 5.65, 8.989], [3.995, 7.062, 10.987], [5.993, 8.475, 10.987], [5.993, 9.888, 8.989], [3.995, 5.65, 12.984], [3.995, 7.062, 14.982], [5.993, 8.475, 14.982], [5.993, 9.888, 12.984], [7.852, 0.149, 17.015], [7.947, 1.31, 19.12], [2.002, 2.527, 19.101], [1.927, 4.138, 17.076], [7.961, 0.017, 21.138], [7.916, 1.309, 23.172], [1.81, 2.681, 23.224], [1.971, 4.148, 21.113], [7.982, 5.855, 17.224], [7.923, 7.156, 19.174], [1.835, 8.511, 19.256], [1.978, 9.923, 17.028], [7.85, 5.661, 21.002], [7.952, 7.109, 23.185], [1.998, 8.649, 23.014], [1.951, 9.984, 21.09], [4.16, 0.012, 17.181], [4.05, 1.315, 19.141], [6.005, 2.682, 19.21], [6.047, 4.152, 17.038], [4.007, 11.198, 21.024], [4.028, 1.343, 23.201], [6.145, 2.836, 23.05], [6.074, 4.13, 21.084], [3.985, 5.66, 17.0], [4.024, 7.101, 19.134], [6.104, 8.647, 19.102], [6.054, 9.953, 17.066], [4.188, 5.488, 21.145], [4.049, 7.117, 23.154], [6.007, 8.785, 23.227], [6.022, 9.952, 21.12], [7.852, 0.149, 25.292], [7.947, 1.31, 27.397], [2.002, 2.527, 27.378], [1.927, 4.138, 25.353], [7.961, 0.017, 29.415], [7.916, 1.309, 31.449], [1.81, 2.681, 31.501], [1.971, 4.148, 29.39], [7.982, 5.855, 25.501], [7.923, 7.156, 27.451], [1.835, 8.511, 27.533], [1.978, 9.923, 25.305], [7.85, 5.661, 29.279], [7.952, 7.109, 31.462], [1.998, 8.649, 31.291], [1.951, 9.984, 29.367], [4.16, 0.012, 25.458], [4.05, 1.315, 27.417], [6.005, 2.682, 27.487], [6.047, 4.152, 25.315], [4.007, 11.198, 29.301], [4.028, 1.343, 31.478], [6.145, 2.836, 31.327], [6.074, 4.13, 29.361], [3.985, 5.66, 25.277], [4.024, 7.101, 27.411], [6.104, 8.647, 27.378], [6.054, 9.953, 25.343], [4.188, 5.488, 29.422], [4.049, 7.117, 31.431], [6.007, 8.785, 31.504], [6.022, 9.952, 29.397]]}, "superlattice_after_relaxing": {"cell_A": [[7.99, 0.0, 0.0], [0.0, 11.3, 0.0], [0.0, 0.0, 32.534]], "symbols": ["Ge", "Ge", "Ge", "Ge", "Ge", "Ge", "Ge", "Ge", "Ge", "Ge", "Ge", "Ge", "Ge", "Ge", "Ge", "Ge", "Ge", "Ge", "Ge", "Ge", "Ge", "Ge", "Ge", "Ge", "Ge", "Ge", "Ge", "Ge", "Ge", "Ge", "Ge", "Ge", "Ge", "Ge", "Ge", "Ge", "Ge", "Ge", "Ge", "Ge", "Ge", "Ge", "Ge", "Ge", "Ge", "Ge", "Ge", "Ge", "Ge", "Ge", "Ge", "Ge", "Ge", "Ge", "Ge", "Ge", "Ge", "Ge", "Ge", "Ge", "Ge", "Ge", "Ge", "Ge", "Al", "P", "Ga", "Sb", "Ga", "P", "Ga", "Sb", "Al", "P", "Al", "Sb", "Ga", "Sb", "Ga", "P", "Ga", "P", "Ga", "Sb", "Ga", "Sb", "Ga", "P", "Ga", "Sb", "Ga", "P", "Ga", "Sb", "Ga", "P", "Al", "P", "Ga", "Sb", "Ga", "P", "Ga", "Sb", "Al", "P", "Al", "Sb", "Ga", "Sb", "Ga", "P", "Ga", "P", "Ga", "Sb", "Ga", "Sb", "Ga", "P", "Ga", "Sb", "Ga", "P", "Ga", "Sb", "Ga", "P"], "positions_A": [[7.981, 0.079, 0.954], [7.994, 1.497, 2.965], [1.994, 2.905, 3.034], [1.967, 4.227, 0.998], [7.989, 0.05, 4.949], [7.989, 1.471, 6.958], [1.998, 2.886, 6.995], [2.001, 4.317, 5.018], [7.992, 0.078, 8.978], [7.997, 1.487, 10.984], [1.999, 2.912, 10.989], [1.997, 4.305, 8.985], [7.991, 0.06, 12.976], [7.966, 1.394, 15.016], [1.987, 2.764, 14.874], [2.004, 4.322, 12.991], [7.988, 5.658, 1.095], [7.993, 7.141, 3.021], [1.989, 8.553, 2.943], [1.982, 9.94, 0.916], [7.99, 5.722, 5.012], [7.989, 7.139, 7.005], [1.999, 8.549, 6.974], [2.003, 9.947, 4.961], [7.992, 5.72, 8.999], [7.998, 7.125, 11.006], [2.002, 8.543, 10.966], [1.998, 9.963, 8.973], [7.986, 5.739, 13.028], [7.983, 7.125, 15.057], [1.999, 8.484, 14.882], [2.005, 9.969, 12.95], [3.996, -0.006, 1.105], [3.99, 1.497, 3.023], [5.994, 2.894, 2.979], [6.021, 4.234, 0.939], [3.997, 0.064, 5.0], [3.999, 1.475, 6.998], [5.995, 2.892, 6.969], [5.99, 4.312, 4.976], [3.998, 0.074, 9.005], [3.996, 1.493, 11.001], [5.998, 2.899, 10.969], [5.998, 4.303, 8.968], [4.002, 0.073, 12.996], [4.027, 1.409, 15.039], [6.009, 2.815, 14.848], [5.995, 4.331, 12.95], [3.995, 5.605, 1.064], [3.989, 7.127, 2.978], [5.998, 8.538, 2.955], [6.005, 9.948, 0.944], [3.996, 5.734, 4.992], [3.999, 7.141, 6.988], [5.995, 8.555, 6.999], [5.988, 9.942, 4.973], [3.998, 5.714, 8.971], [3.994, 7.125, 10.966], [5.995, 8.53, 11.017], [5.997, 9.96, 9.013], [4.008, 5.744, 12.976], [4.017, 7.129, 14.99], [6.006, 8.575, 15.047], [5.992, 9.967, 13.013], [7.844, 0.057, 17.102], [7.942, 1.241, 19.172], [2.005, 2.452, 19.076], [1.967, 4.133, 17.081], [7.961, -0.044, 21.18], [7.918, 1.248, 23.202], [1.81, 2.621, 23.217], [1.964, 4.077, 21.094], [7.991, 5.843, 17.149], [7.916, 7.078, 19.16], [1.836, 8.421, 19.304], [1.999, 9.87, 17.104], [7.842, 5.591, 20.994], [7.948, 7.036, 23.176], [1.997, 8.573, 23.034], [1.946, 9.916, 21.116], [4.158, 0.03, 17.07], [4.05, 1.231, 19.116], [5.994, 2.612, 19.232], [6.018, 4.152, 17.1], [4.001, 11.131, 21.015], [4.023, 1.278, 23.193], [6.142, 2.769, 23.075], [6.071, 4.056, 21.106], [3.989, 5.704, 16.929], [4.023, 7.026, 19.151], [6.091, 8.576, 19.132], [6.02, 9.867, 17.09], [4.183, 5.409, 21.152], [4.046, 7.039, 23.164], [6.002, 8.711, 23.217], [6.022, 9.893, 21.131], [7.851, 0.073, 25.302], [7.945, 1.239, 27.398], [1.999, 2.448, 27.371], [1.928, 4.073, 25.352], [7.977, -0.034, 29.425], [7.963, 1.322, 31.449], [1.828, 2.751, 31.611], [1.959, 4.06, 29.381], [7.983, 5.788, 25.491], [7.92, 7.09, 27.438], [1.834, 8.44, 27.552], [1.973, 9.846, 25.322], [7.849, 5.571, 29.246], [7.964, 7.049, 31.4], [1.998, 8.646, 31.389], [1.95, 9.903, 29.393], [4.155, -0.063, 25.442], [4.048, 1.242, 27.399], [6.004, 2.61, 27.506], [6.047, 4.086, 25.338], [4.0, 11.128, 29.281], [4.009, 1.357, 31.417], [6.15, 2.854, 31.456], [6.072, 4.039, 29.393], [3.985, 5.594, 25.298], [4.029, 7.038, 27.436], [6.107, 8.588, 27.342], [6.05, 9.882, 25.318], [4.173, 5.386, 29.424], [4.021, 7.038, 31.419], [5.991, 8.698, 31.394], [6.03, 9.895, 29.339]]}, "run_times": ["r²SCAN+rVV10 relaxation of a strained layer in VASP, 2 runs (4 to 32 atoms): 65 to 1,999 s each on 16 vCPUs (Intel Xeon).", "r²SCAN and HSE06 levels of a strained layer in VASP, 2 runs (4 to 32 atoms): 246 to 2,212 s each on 16 vCPUs (AMD EPYC, Intel Xeon).", "r²SCAN levels of a strained layer, without and with spin–orbit coupling, in VASP, 2 runs (4 to 32 atoms): 62 to 474 s each on 16 vCPUs (AMD EPYC, Intel Xeon).", "r²SCAN relaxation of the superlattice in VASP (128 atoms): 4,709 s on 60 vCPUs (AMD EPYC)."]}